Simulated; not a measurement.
{"formula": "Co3PdGa4", "space_group": "Pmmm", "property": "magnetocrystalline anisotropy and orbital moments", "method": {"name": "r²SCAN with spin–orbit coupling, in the projected form, by second variation, summed by tetrahedra", "program": "dft", "known_error": "On 20 ferromagnetic metals in our tests, given their measured structures and orders, it had the measured easy direction for 16 and the anisotropy constant within a factor of two for 10, but another order can reverse its sign. r²SCAN has no unique form for spins that can tilt. On 60 random magnets with small cells, in the DFT code but with smearing, older PAW data and coarser k-meshes, the spin–orbit part in its multicollinear form, which we trust less, differed from the projected form's by a median of 21%, and had the other sign for 6. In the projected form, second variation came within 10% of self-consistent runs for 56 of the 58 of those that had both."}, "notes": ["The anisotropy is for 0 K, and includes the dipolar energy. We haven't tested the orbital moments against measurements.", "The remaining notes are on the crystal's structure and ground state.", "r²SCAN puts the magnetic metals Cr, Fe and Co too low in energy beside many of their compounds, so one that has been made can seem unstable, most of all where that element is among its competing phases.", "r²SCAN can give a metal moments that are too large, or that the real one lacks, and can choose the wrong order."], "caution": "The crystal's structure or ground state is in some doubt; see the notes after the results.", "structure": {"cell": {"a": 2.87, "b": 4.182, "c": 8.347}, "sites": [["Co", "1a", 0, 0, 0], ["Co", "2r", 0, 0.5, 0.2507], ["Pd", "1c", 0, 0, 0.5], ["Ga", "1f", 0.5, 0.5, 0], ["Ga", "1h", 0.5, 0.5, 0.5], ["Ga", "2s", 0.5, 0, 0.2348]], "relaxed_in": "r²SCAN", "starting_structure": "a calculated one from the Alexandria database"}, "values": {"anisotropy_constant_MJ_per_m3": 0.032, "anisotropy_energy_meV_per_magnetic_atom": 0.0067, "easy_axis": "b", "hard_axis": "a", "direction_is_clear_of_the_k_point_error": true, "orbital_moments_μB": {"spins along b": {"Co1": 0.036, "Co2": 0.051, "Pd": 0.004}, "spins along c": {"Co1": 0.035, "Co2": 0.051, "Pd": 0.004}}}, "ground_state": {"method": "r²SCAN", "program": "dft", "energy_above_hull_meV_per_atom": 55, "magnetic_order": "antiferromagnetic", "kind_of_order_is_decided_in_this_method": false}, "notes_on_the_results": {"notes": ["In the calculated order, spins are opposed in all of the Co1–Co1 pairs at 2.87 Å and in all of the Co2–Co2 pairs at 2.87 Å. An element's sites are numbered as they come in the structure. The real crystal's pattern can be another.", "Spin–orbit coupling is added to the collinear state by second variation. In r²SCAN the spin moments within atomic spheres are Co1 ±0.84, Co2 ±1.16, Pd ±0.09 μB.", "The easiest direction is b. Spins along c cost 0.0067 meV per magnetic atom more, and along a, the hardest, 0.0197. The barrier between the first two is K = 0.0322 MJ/m³, to within about 0.0115 from the k-points and how they are summed.", "In meV per magnetic atom, the energy along c less that along b is made of +0.0075 from spin–orbit coupling in second variation with smearing, −0.0008 from removing the smearing and +0.0001 from the dipolar fields between the atoms (without a sample's shape). Half the change in each element's spin–orbit energy is Co +0.0038, Pd +0.0038, Ga −0.0006. That splits what two elements cause together equally between them, and would add up to the first part if second order were exact.", "Orbital moments are means over a site's atoms, projected on orthogonalised (Löwdin) atomic orbitals, in second variation, and positive where parallel to the atom's spin.", "The dipolar part is summed over the spin density of the run without spin–orbit coupling. It leaves out each atom's field on itself, taking an atom to be all the points that lie nearest to it.", "In its projected form, r²SCAN sees the spin density only along the direction that is being tested, so a tilt of the spins away from that direction has no exchange field.", "The finest k-mesh has 2,520 points. The directions' energies are summed on it by tetrahedra, which have no smearing but converge more slowly with the k-mesh. The density, the spin and orbital moments and the elements' shares have a Gaussian smearing of 0.1 eV. The PAW data and the cutoff, of 561 eV, are the defaults of the DFT code.", "The remaining notes are on the crystal's structure and ground state.", "The magnetic order is undecided, since the lowest states are too close to rank with confidence.", "Against the structure on which the magnetic orders were first compared, the lowest one's relaxation strains the crystal by up to 2.8%."]}, "run_times": {"this_property": ["r²SCAN single point (16 atoms, 315 k-points, spin-polarised): 37 s on 8 vCPUs (Intel Xeon).", "NumPy and SciPy, dipolar sum over the spin density: 6 s on 8 vCPUs (Intel Xeon).", "r²SCAN single point with force-theorem magnetic anisotropy, continued from the converged state (16 atoms, 315 k-points, 2,520-point k-mesh for the non-self-consistent bands, spin-polarised): 13 min on 8 vCPUs (Intel Xeon).", "Together these used 1.8 vCPU-hours."]}}